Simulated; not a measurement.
{"formula": "Cs3AcBi2O6", "space_group": "P-3m1", "property": "effective masses", "method": {"name": "r²SCAN+rVV10 without spin–orbit coupling or phonons, as the bare bands' conductivity masses, averaged over each edge's carriers at 300 K", "program": "The DFT code and BoltzTraP2 26.3.1", "known_error": "In our tests against HSE06 with spin–orbit coupling, r²SCAN's mean masses were 8% off for the electrons of 12 semiconductors and 13% off for the holes of nine, which were mostly too light."}, "notes": ["A carrier's mass is the harmonic mean over directions.", "The distance to the next band is the least at one k-point, among the states within 0.1 eV of the edge.", "Spin–orbit coupling on its heavy atoms can change the masses markedly.", "The remaining notes are on the crystal's structure and ground state.", "Without spin–orbit coupling, a wide gap in r²SCAN+rVV10 of an oxide of Bi is typically within about 10% of the measured edge of absorption."], "caution": "Some of these results are doubtful; see the notes after them.", "values": {"electron_mass_mₑ": 1.4, "electron_masses_by_direction_mₑ": {"in the ab plane": 1.1, "along c": 3.6}, "electron_density_of_states_mass_mₑ": 2.2, "effective_density_of_conduction_states_at_300_K_per_cm3": 8.5e+19, "conduction_bottom_at": "K", "distance_to_the_next_conduction_band_eV": 0.54, "hole_mass_mₑ": 1.9, "hole_masses_by_direction_mₑ": {"in the ab plane": 2.0, "along c": 1.6}, "hole_density_of_states_mass_mₑ": 4.3, "effective_density_of_valence_states_at_300_K_per_cm3": 2.2e+20, "valence_top_at": "L", "distance_to_the_next_valence_band_eV": 0.16}, "structure": {"cell": {"a": 6.536, "c": 7.849}, "sites": [["Cs", "1a", 0, 0, 0], ["Cs", "2d", "1/3", "2/3", 0.3496], ["Bi", "2d", "1/3", "2/3", 0.8179], ["Ac", "1b", 0, 0, 0.5], ["O", "6i", 0.1761, 0.8239, 0.6888]], "relaxed_in": "r²SCAN+rVV10", "starting_structure": "a calculated one from the Alexandria database"}, "ground_state": {"method": "r²SCAN+rVV10", "program": "dft", "energy_above_hull_meV_per_atom": 0, "magnetic_order": "none"}, "notes_on_the_results": {"notes": ["With spin–orbit coupling the conduction bottom is at Γ, so the electrons' masses may differ from these."]}, "run_times": {"this_property": ["r²SCAN+rVV10 single point with band energies (12 atoms, 36 k-points, bands at 31 k-points): 14 s on 4 vCPUs (AMD EPYC).", "r²SCAN+rVV10 single point with band energies, 4 runs (12 atoms, 36 k-points): from 12 s (bands at 206 k-points) to 41 s (bands at 320 k-points) on 16 vCPUs, summing to 1.9 min.", "BoltzTraP2, band interpolation and Boltzmann transport (12 atoms, 5 bands, 452 irreducible k-points): 4 s on 4 vCPUs (AMD EPYC).", "Together these used 32 vCPU-minutes."]}}